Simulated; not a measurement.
{"formula": "DyCuS2", "space_group": "Pnma", "property": "infrared spectrum", "method": {"name": "r²SCAN, from the harmonic vibrations at Γ and the Born charges", "program": "our DFT code", "known_error": "In our tests of r²SCAN on 200 measured infrared and Raman lines of 41 crystals, half of the frequencies were within 1.6% and nine in ten within 7%, soft ones worst, but no intensity was compared with a measurement; none of those tests used our PAW files with 4f in the core."}, "notes": ["By symmetry, the optical modes are 8Ag + 4B1g + 8B2g + 4B3g, seen in Raman spectra alone; 7B1u + 3B2u + 7B3u, seen in infrared spectra alone; and 4Au, seen in neither.", "Only a few kinds of bond are examined in naming a mode's motion, so it may also stretch others.", "The lines are at their harmonic, transverse frequencies. Stability away from Γ wasn't calculated. Intensities are areas, averaged over directions and for a mole of the formula as it's written. A relative one has the largest as 100, and is null where symmetry forbids the line. Brackets give the direction of the field that is absorbed. Only the main shares of the kinetic energy are given.", "The remaining notes are on the crystal's structure and ground state.", "Dy is calculated as trivalent, with its 4f electrons held in the core, so their moment and levels are left out. Its PAW file is pslibrary's, regenerated with an added f projector that was set by agreement with VASP.", "r²SCAN puts Cu's and Ag's filled d levels too high, so such a compound's gap is typically 0.6 to 1.1 eV too narrow, and can close."], "values": {"infrared_active_lines": 17, "strongest_line_cm-1": 194, "its_intensity_km_per_mol": 524, "total_intensity_km_per_mol": 1472, "highest_polar_longitudinal_frequency_cm-1": 369, "lines": [{"frequency_cm-1": 34, "symmetry": "Au", "relative_intensity": null, "raman_active": false, "kinetic_energy": "Dy 54%, Cu 29%, S 18%"}, {"frequency_cm-1": 53, "symmetry": "Ag", "relative_intensity": null, "raman_active": true, "kinetic_energy": "Dy 66%, S 19%"}, {"frequency_cm-1": 62, "symmetry": "B3u (∥ a)", "relative_intensity": 0, "raman_active": false, "kinetic_energy": "Cu 45%, Dy 36%, S 19%"}, {"frequency_cm-1": 63, "symmetry": "B3g", "relative_intensity": null, "raman_active": true, "kinetic_energy": "Dy 84%"}, {"frequency_cm-1": 67, "symmetry": "B1g", "relative_intensity": null, "raman_active": true, "kinetic_energy": "Dy 81%"}, {"frequency_cm-1": 69, "symmetry": "B2u (∥ b)", "relative_intensity": 0, "raman_active": false, "kinetic_energy": "Cu 74%, Dy 23%"}, {"frequency_cm-1": 70, "symmetry": "Au", "relative_intensity": null, "raman_active": false, "kinetic_energy": "Cu 67%, Dy 29%"}, {"frequency_cm-1": 76, "symmetry": "B2g", "relative_intensity": null, "raman_active": true, "kinetic_energy": "Cu 59%, Dy 24%, S 17%"}, {"frequency_cm-1": 77, "symmetry": "B1u (∥ c)", "relative_intensity": 1, "raman_active": false, "kinetic_energy": "Cu 80%, S 17%"}, {"frequency_cm-1": 78, "symmetry": "Ag", "relative_intensity": null, "raman_active": true, "kinetic_energy": "Cu 57%, Dy 33%"}, {"frequency_cm-1": 81, "symmetry": "B1g", "relative_intensity": null, "raman_active": true, "kinetic_energy": "Cu 85%"}, {"frequency_cm-1": 81, "symmetry": "B3g", "relative_intensity": null, "raman_active": true, "kinetic_energy": "Cu 90%"}, {"frequency_cm-1": 86, "symmetry": "B2g", "relative_intensity": null, "raman_active": true, "kinetic_energy": "Cu 66%, Dy 25%"}, {"frequency_cm-1": 92, "symmetry": "Ag", "relative_intensity": null, "raman_active": true, "kinetic_energy": "Cu 82%"}, {"frequency_cm-1": 92, "symmetry": "B3u (∥ a)", "relative_intensity": 5, "raman_active": false, "kinetic_energy": "Cu 65%, Dy 28%"}, {"frequency_cm-1": 100, "symmetry": "B1u (∥ c)", "relative_intensity": 1, "raman_active": false, "kinetic_energy": "Dy 84%"}, {"frequency_cm-1": 105, "symmetry": "B2g", "relative_intensity": null, "raman_active": true, "kinetic_energy": "Dy 70%, Cu 22%"}, {"frequency_cm-1": 124, "symmetry": "B1u (∥ c)", "relative_intensity": 1, "raman_active": false, "kinetic_energy": "Cu 64%, Dy 32%"}, {"frequency_cm-1": 129, "symmetry": "B2g", "relative_intensity": null, "raman_active": true, "kinetic_energy": "Dy 67%, Cu 30%"}, {"frequency_cm-1": 140, "symmetry": "Ag", "relative_intensity": null, "raman_active": true, "kinetic_energy": "Dy 79%, Cu 16%"}, {"frequency_cm-1": 147, "symmetry": "B3u (∥ a)", "relative_intensity": 3, "raman_active": false, "kinetic_energy": "Dy 58%, Cu 40%"}, {"frequency_cm-1": 194, "symmetry": "B2u (∥ b)", "relative_intensity": 100, "raman_active": false, "kinetic_energy": "S 79%, Dy 18%", "motion": "stretches Cu–S"}, {"frequency_cm-1": 199, "symmetry": "Au", "relative_intensity": null, "raman_active": false, "kinetic_energy": "S 83%", "motion": "stretches Cu–S"}, {"frequency_cm-1": 205, "symmetry": "B3u (∥ a)", "relative_intensity": 49, "raman_active": false, "kinetic_energy": "S 77%, Cu 16%", "motion": "stretches Cu–S"}, {"frequency_cm-1": 213, "symmetry": "Ag", "relative_intensity": null, "raman_active": true, "kinetic_energy": "S 76%, Cu 19%", "motion": "stretches Cu–S"}, {"frequency_cm-1": 214, "symmetry": "B1u (∥ c)", "relative_intensity": 52, "raman_active": false, "kinetic_energy": "S 72%, Cu 17%", "motion": "stretches Cu–S"}, {"frequency_cm-1": 228, "symmetry": "B2g", "relative_intensity": null, "raman_active": true, "kinetic_energy": "S 93%"}, {"frequency_cm-1": 230, "symmetry": "B3g", "relative_intensity": null, "raman_active": true, "kinetic_energy": "S 88%"}, {"frequency_cm-1": 233, "symmetry": "Ag", "relative_intensity": null, "raman_active": true, "kinetic_energy": "S 91%"}, {"frequency_cm-1": 237, "symmetry": "B1g", "relative_intensity": null, "raman_active": true, "kinetic_energy": "S 92%"}, {"frequency_cm-1": 239, "symmetry": "B1u (∥ c)", "relative_intensity": 5, "raman_active": false, "kinetic_energy": "S 94%", "motion": "stretches Cu–S"}, {"frequency_cm-1": 240, "symmetry": "B3u (∥ a)", "relative_intensity": 8, "raman_active": false, "kinetic_energy": "S 87%", "motion": "stretches Cu–S"}, {"frequency_cm-1": 240, "symmetry": "B1g", "relative_intensity": null, "raman_active": true, "kinetic_energy": "S 93%", "motion": "stretches Cu–S"}, {"frequency_cm-1": 241, "symmetry": "B3g", "relative_intensity": null, "raman_active": true, "kinetic_energy": "S 95%", "motion": "stretches Cu–S"}, {"frequency_cm-1": 241, "symmetry": "B2g", "relative_intensity": null, "raman_active": true, "kinetic_energy": "S 81%, Cu 16%", "motion": "stretches Cu–S"}, {"frequency_cm-1": 242, "symmetry": "B2u (∥ b)", "relative_intensity": 4, "raman_active": false, "kinetic_energy": "S 96%"}, {"frequency_cm-1": 245, "symmetry": "Au", "relative_intensity": null, "raman_active": false, "kinetic_energy": "S 96%"}, {"frequency_cm-1": 251, "symmetry": "B3u (∥ a)", "relative_intensity": 4, "raman_active": false, "kinetic_energy": "S 90%"}, {"frequency_cm-1": 270, "symmetry": "B1u (∥ c)", "relative_intensity": 12, "raman_active": false, "kinetic_energy": "S 86%", "motion": "stretches Cu–S"}, {"frequency_cm-1": 315, "symmetry": "Ag", "relative_intensity": null, "raman_active": true, "kinetic_energy": "S 96%", "motion": "stretches Cu–S"}, {"frequency_cm-1": 316, "symmetry": "B2g", "relative_intensity": null, "raman_active": true, "kinetic_energy": "S 96%", "motion": "stretches Cu–S"}, {"frequency_cm-1": 323, "symmetry": "Ag", "relative_intensity": null, "raman_active": true, "kinetic_energy": "S 93%"}, {"frequency_cm-1": 326, "symmetry": "B1u (∥ c)", "relative_intensity": 14, "raman_active": false, "kinetic_energy": "S 95%"}, {"frequency_cm-1": 346, "symmetry": "B3u (∥ a)", "relative_intensity": 22, "raman_active": false, "kinetic_energy": "S 97%"}, {"frequency_cm-1": 368, "symmetry": "B2g", "relative_intensity": null, "raman_active": true, "kinetic_energy": "S 92%"}]}, "structure": {"cell": {"a": 13.416, "b": 3.94, "c": 6.238}, "sites": [["Dy", "4c", 0.1342, 0.25, 0.0013], ["Cu", "4c", 0.4567, 0.25, 0.124], ["S", "4c", 0.2973, 0.25, 0.2565], ["S", "4c", 0.4607, 0.25, 0.7467]], "relaxed_in": "r²SCAN", "starting_structure": "a measured one from the Crystallography Open Database"}, "ground_state": {"method": "r²SCAN", "program": "our DFT code", "energy_above_hull_meV_per_atom": 0, "magnetic_order_without_4f_moments": "none"}, "notes_on_the_results": {"notes": ["The Born charges, as means over directions and each element's atoms, are 4.19 for Dy, 0.62 for Cu and −2.41 for S. A line's dipole needn't follow from the mean Born charges, since their principal values run from −3.51 to −1.40 for S."]}, "run_times": {"this_property": ["Our DFT code, r²SCAN DFPT Γ-point phonons, permittivity and Born charges with their ground state (16 atoms, 48 k-points, 384-point k-mesh for the field's response in a reduced basis): 8.8 min on 16 vCPUs (AMD EPYC)."]}}